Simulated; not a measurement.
{"formula": "NbWMo4", "space_group": "Cmmm", "property": "electric field gradients and quadrupole couplings", "method": {"name": "r²SCAN", "program": "dft", "known_error": "In our tests on 74 crystals, 83 quadrupole couplings of various elements lay typically 10% from the measured ones, and within 25% four times in five, though small ones can be far off."}, "notes": ["The gradients are for atoms at rest. Vzz is the tensor's principal value of largest size. A coupling is the size of eQVzz/h, for the isotope's tabulated quadrupole moment Q (Stone, IAEA, INDC(NDS)-0833, 2021). A site's number counts its element's sites in the structure's order.", "Spin–orbit coupling is left out, which can move the gradients at and beside W. In our tests it moved some heavy elements' by next to nothing, and Bi's in Bi₂Se₃ by over half.", "We haven't compared a gradient at W with measurement, so the known error doesn't cover it."], "caution": "Some of these results are doubtful; see the notes after them.", "values": {"sites": {"Nb": {"Vzz_1e21_V_per_m2": 0.52, "asymmetry": 0.49, "Vzz_axis": "along a", "isotope": "93Nb", "quadrupole_coupling_size_MHz": 3.99, "highest_NQR_line_MHz": 0.652}, "W": {"Vzz_1e21_V_per_m2": 2.57, "asymmetry": 0.4}, "Mo1": {"Vzz_1e21_V_per_m2": 1.63, "asymmetry": 0.87, "isotope": "95Mo", "quadrupole_coupling_size_MHz": 0.865, "highest_NQR_line_MHz": 0.234}, "Mo2": {"Vzz_1e21_V_per_m2": 1.69, "asymmetry": 0.77, "isotope": "95Mo", "quadrupole_coupling_size_MHz": 0.9, "highest_NQR_line_MHz": 0.247}}}, "structure": {"cell": {"a": 4.489, "b": 9.53, "c": 4.492}, "sites": [["Nb", "2a", 0, 0, 0], ["W", "2c", 0.5, 0, 0.5], ["Mo", "4i", 0, 0.3315, 0], ["Mo", "4j", 0, 0.1683, 0.5]], "relaxed_in": "r²SCAN", "starting_structure": "a guess, made by putting other elements into another crystal's structure, and relaxing or resizing it with learned potentials"}, "ground_state": {"method": "r²SCAN", "program": "dft", "energy_above_hull_meV_per_atom": 0, "magnetic_order": "none"}, "notes_on_the_results": {"notes": ["At Nb, a coarser mesh of k-points changes the gradient by 16%.", "By Löwdin's projections, Nb's d orbitals hold 4.28 electrons, and dxy + dx²−y² − (dxz + dyz)/2 − dz² is +0.01, with z along the axis of Vzz. These counts move charge from anions to cations, so they compare only between sites with like neighbours, and to about 0.03 electron. A positive imbalance makes Vzz more positive, but uneven p orbitals, which aren't counted, often outweigh it.", "At W, Mo1 and Mo2, a coarser mesh of k-points may change the gradient by up to a quarter, or by 0.04 × 10²¹ V/m² where it is small.", "Where the asymmetry is near 1, Vzz's sign and axis say little.", "The remaining notes are on the crystal's structure and ground state.", "Learned potentials relaxed some other structures of this formula and put them higher, and DFT didn't calculate them, so one may still be lower."]}, "run_times": {"this_property": ["r²SCAN single point with electric field gradients (6 atoms, 3,888 k-points): 18 s on 16 vCPUs (AMD EPYC).", "r²SCAN single point with electric field gradients (6 atoms, 1,890 k-points): 30 s on 4 vCPUs (AMD EPYC).", "r²SCAN single point (6 atoms, 972 k-points): 21 s on 4 vCPUs (AMD EPYC).", "Together these used 8.2 vCPU-minutes."]}}